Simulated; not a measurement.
{"film": "amorphous In–Ga–Zn oxide (In:Ga:Zn = 1:3:2)", "defect": "one H in an oxygen vacancy", "series": "Single H atoms in oxygen vacancies in amorphous In–Ga–Zn oxide (In:Ga:Zn = 1:3:2), from site to site", "method": "Plane-wave PAW DFT in our DFT code, at the one k-point (¼, ¼, ¼) and at the film's own fixed lattice. r²SCAN found the structures, with the middle of a smooth cutoff at 330 eV in the searches and then at 540 eV. HSE06, DD-PBE0 and HISS are single points at those structures, at 510 eV. DD-PBE0 has 1/ε∞ = 0.294 of exact exchange, by the film's calculated ε∞, and HISS is a double range-separated hybrid. An even number of electrons was relaxed without spin, and then tested for a lower magnetic state in r²SCAN, but in the hybrids only at saddles with a narrow gap. \"HSE06, relaxed\" is no single point, but has each structure converged again in HSE06. At each charge DFT relaxed starting structures about the site, and for a full shell that stayed there a learned potential proposed more. The lowest form at the site was taken, which needn't be the lowest in the cell. Where hops were searched, it then settled, step by step, into any lower minimum that it reaches with its electrons kept, either over less than 0.2 eV or, if that minimum is no hop away, by a way no higher than its lowest hop. Values are for the settled form unless they say otherwise. Only forms with the H on metal were searched, and a hydroxyl beside trapped electrons may lie lower. Further electrons count as the defect's if a metal within 4.2 Å of the H has a good share of them, so their trap may be a new bond beside it. Some starts at −1 moved metals or an O by 1 to 3 Å to make room for one, and how fast such a form arises is unknown. The learned potential followed up only the first round of those starts, and only where that gave a new or lower form. A formation energy has the Fermi level at the conduction edge, counts O from ½O₂ and H from ½H₂ at rest, and has Kumagai and Oba's correction for a charge's images. A level (q/q′) is the Fermi level at which those charges tie. Levels are counted from the same method's conduction edge in the perfect cell, with its atoms at rest, so a negative one is in the gap and a positive one in the band. That edge is at Γ, from a 2×2×2 mesh. Electrons that spread over more than a quarter of the atoms are the band's, and give no value. Atoms' shares and charges, lengths and harmonic wavenumbers are r²SCAN's. A free energy adds the ideal gas and three modes for each atom that comes or goes, and no other change in the film's vibrations or edges. To see whether the glass itself had relaxed, each full shell's form was undone, with any missing O put back in the best of up to 25 holes. A form one hop away wasn't, and may include such a gain. It's the end of one of the lowest few hops, and others may end lower. In, Ga and Zn count as bonded to O within 2.65, 2.35 and 2.5 Å, and to H within 2.45, 2.2 and 2.25. A bond to O is broken or made if it passes that by 0.15 Å on both sides. Coordinates are in Å from the O, the vacant site, the H or the middle of two H.", "film's_making": "The film is modelled by 8 cubic, periodic and stoichiometric cells of 168 atoms, with no surface and no hydrogen of their own. A learned potential cooled each from a melt, at 10 K/ps from 1,900 to 700 K, at no pressure. r²SCAN relaxed the cells to zero pressure, though a cube keeps a shear stress of about 1 GPa, and aged them: it put a vacancy (neutral, and +2) or a proton at each O, or a hydride beside each metal atom, relaxed, undid that and relaxed again, and kept any form that was over 0.04 eV lower with no O–O or metal–metal bond. A wider search can still find lower ones. A sputtered or ALD film isn't made so, and its structure may differ.", "known_errors": "At 34 sites r²SCAN's search was repeated with twice the effort and another seed. Of their 60 forms, 49 kept their energy within 0.05 eV. Seven came out lower, by up to 0.4 eV (about 30% of r²SCAN's gap), and four higher, by up to 0.75. Forms in five compositions were relaxed again in cells eight times as large, in r²SCAN at the lower cutoff and with no new search. Some bare vacancies then gave their electrons to the band, and fell by 0.4 to 1.5 eV (30% of r²SCAN's gap or more), so the small cell can hold forms that a film wouldn't. They were all three neutral ones whose filled level lay within 0.3 eV of the conduction edge, three of 13 from there to 0.7, and seven of nine at +1 within 0.6, but none of 13 deeper forms. With electrons kept at the defect, 39 levels moved by 0.05 eV (root mean square; 4% of that gap), and 81 formation energies by 0.06, but 20 others, in which more than five atoms move over 0.5 Å, by 0.18 (15%). At the same structures, 16 r²SCAN levels differed in VASP by 0.04 eV, and 40 formation energies by 0.07 (root mean squares; 3 and 5% of the gap). From each method's conduction edge, 29 levels lay on average 0.57 eV higher in r²SCAN than in the RPA with G₀W₀'s edge, and 0.40 higher in HSE06 (19 and 14% of G₀W₀'s gap). DD-PBE0's and HISS's differed from the RPA's by 2 and 5% of it (root mean squares), though their gaps are 17% wider. Those tests were made before starts that rearrange the film were added at −1. With about twice the starts, that form's energy then stayed within 0.05 eV at 11 of 16 sites, fell at two, by up to 0.7 eV (about half of r²SCAN's gap), and rose at three, by up to 0.5. In cells eight times as large, 20 forms with two electrons trapped beside one H were relaxed again too. Five of the nine whose filled level lay over r²SCAN's conduction edge or within 0.3 eV of it gave them to the band, but none of 11 deeper ones. With their electrons kept, their levels moved by 0.05 eV (root mean square; 3% of r²SCAN's gap). ", "lab_check": "We found no measured thermodynamic level or formation energy of this defect in an amorphous film, so those and their trends with composition are unchecked. In crystalline ZnO, r²SCAN makes H on an O site a shallow donor, as is observed. Five of hydrogen's harmonic wavenumbers in crystalline ZnO and In₂O₃ were 5.3% from measured ones in r²SCAN (root mean square, with the stretches' anharmonicity taken out), which just misses our bar of 5%. This defect's two were 8% low and 5% high. HSE06's gap of amorphous InGaZnO₄ is 21% under measured ones, and DD-PBE0's and HISS's are 8 to 9% over.", "cell": {"atoms": "In12 Ga36 Zn24 O96", "side_Å": 12.92, "film's_density_g/cm³": 5.48}, "site": "cell 4, site 145 (In2Ga), an O that was chosen at random, apart from its cell's others", "that_O_in_the_perfect_film": {"its_metals_(and_how_many_O_each_has)": "Ga at 1.85 Å (5 O), In at 2.09 Å (5 O), In at 2.09 Å (6 O)", "Bader_charge_e": -1.28, "electron's_potential_energy_over_the_mean_at_O_eV": 0.24, "atoms_within_3.5_Å_xyz": "O 0.00 0.00 0.00; Ga 1.04 0.63 1.39; In 0.71 -1.68 -1.02; In -0.55 1.72 -1.05; O -0.39 2.13 1.34; O 2.59 -0.08 0.43; O -1.23 -1.58 -1.82; O -2.60 1.51 -0.33; O 1.95 -0.65 -2.33; Ga 2.78 0.65 -1.33; O 1.13 -0.43 2.91; Ga -2.40 -1.99 -0.46; O 1.76 2.24 -1.38; O -0.73 0.96 -3.02; Ga -2.21 1.96 1.42; O -2.95 -1.14 1.09"}, "cell's_gap_eV": {"r²SCAN": 1.77, "HSE06": 2.94, "DD-PBE0": 4.08, "HISS": 3.84, "HSE06, relaxed": 2.99}, "calculated_static_permittivity_in_the_correction": 11.3, "charges": [{"charge": "+1", "starting_structures": "28", "hydrogen_is": "H on metal", "hydrogen": [{"nearest_O_Å": 2.385, "its_metals": "Ga at 1.80 Å (4 O), In at 2.04 Å (5 O), In at 2.25 Å (4 O)", "Bader_charge_e": -0.49}], "from_the_chosen_site_Å": 0.16, "film's_change": {"furthest_move": "O by 0.30 Å"}, "atoms_within_3.5_Å_xyz": "H 0.00 0.00 0.00; Ga 0.95 0.52 1.44; In -0.63 1.66 -1.00; In 0.64 -1.89 -1.04; O -0.48 1.90 1.36; O 2.34 -0.30 0.41; O -1.30 -1.43 -1.59; O 1.62 2.11 -1.31; O -2.66 1.34 -0.28; O 1.76 -0.73 -2.31; Ga 2.65 0.52 -1.33; O 0.99 -0.57 2.92; O -0.81 0.90 -2.96; Ga -2.52 -2.08 -0.36; Ga -2.33 1.79 1.48; O 2.00 2.12 1.86; O -3.03 -1.22 1.19", "H's_wavenumbers_cm⁻¹": [1213, 1072, 669], "formation_energy_eV": {"r²SCAN": 3.64, "HSE06": 3.73, "DD-PBE0": 4.26, "HISS": 4.4, "HSE06, relaxed": 3.75}, "of_which_the_images'_correction_in_r²SCAN_eV": 0.14, "a_lower_form_one_hop_away": {"hop": "from H on metal to a hydroxyl", "barrier_in_r²SCAN_eV": 1.41, "formation_energy_eV": {"r²SCAN": 3.49, "HSE06": 3.51, "DD-PBE0": 4.07, "HISS": 4.29, "HSE06, relaxed": 3.53}}, "to_add_for_a_free_energy_eV": {"for its O, against 0.2 bar of O₂": {"100 °C": -0.4}, "for its H, against 0.05 bar of H₂": {"100 °C": 0.3, "250 °C": 0.42}, "note": "Those two gases can't be in equilibrium together. In H₂, water sets a far lower potential for O, which wasn't calculated."}}, {"charge": "0", "starting_structures": "11, of which 10 gave electrons to the conduction band", "hydrogen_is": "H on metal", "hydrogen": [{"nearest_O_Å": 2.413, "its_metals": "In at 1.73 Å (5 O), In at 2.03 Å (5 O), Ga at 2.16 Å (5 O)", "Bader_charge_e": -0.45}], "trapped_electrons": {"of_the_highest_filled_level": "Zn with 3 O has 23% (and gains 0.27 e), Ga with 3 O has 19% (and gains 0.37 e), Zn with 3 O has 7% (and gains 0.11 e)", "closest_of_those_metals": "Zn–Ga at 2.65 Å, against 2.71 in the perfect film"}, "from_the_chosen_site_Å": 0.66, "film's_change": {"furthest_move": "O by 2.77 Å", "move_over_0.5_Å": "2 O and 1 In", "bonds_broken": "1 Ga–O and 2 Zn–O", "bonds_made": "2 In–O and 2 Ga–O"}, "trapped_electrons'_Kohn–Sham_level_eV": {"r²SCAN": -0.59, "HSE06": -1.18, "DD-PBE0": -2.19, "HISS": -1.74, "HSE06, relaxed": -1.22}, "formation_energy_eV": {"r²SCAN": 6.35, "HSE06": 6.32, "DD-PBE0": 6.43, "HISS": 6.86, "HSE06, relaxed": 6.31}}, {"charge": "−1", "starting_structures": "59, of which 27 gave electrons to the conduction band and 3 went to another place or bonding", "hydrogen_is": "H on metal", "hydrogen": [{"nearest_O_Å": 2.471, "its_metals": "Ga at 1.83 Å (4 O), In at 1.88 Å (4 O)", "Bader_charge_e": -0.48}], "trapped_electrons": {"of_the_highest_filled_level": "In with 3 O has 31% (and gains 0.91 e), Ga with 4 O has 5% (and gains 0.19 e)", "closest_of_those_metals": "In–Ga at 2.99 Å, against 3.11 in the perfect film"}, "from_the_chosen_site_Å": 1.27, "film's_change": {"furthest_move": "O by 0.46 Å", "bonds_made": "1 In–O"}, "atoms_within_3.5_Å_xyz": "H 0.00 0.00 0.00; Ga 0.97 1.47 0.48; In 0.81 -0.59 -1.59; O 1.26 0.48 2.07; O 2.50 0.76 -0.54; O -1.07 -0.53 -2.56; O -2.86 -0.28 0.18; O -0.41 2.74 0.79; Ga -2.32 -1.16 -1.36; O 1.58 -2.37 -0.92; O -1.52 -2.56 -0.43; Ga 0.39 -0.93 2.86; O -1.43 -0.87 2.65; Zn -2.25 -1.96 1.23; In -0.33 2.57 -1.98", "H's_wavenumbers_cm⁻¹": [1324, 1043, 707], "trapped_electrons'_Kohn–Sham_level_eV": {"r²SCAN": 0.08, "HSE06": -0.43, "DD-PBE0": -1.37, "HISS": -0.83, "HSE06, relaxed": -0.59}, "formation_energy_eV": {"r²SCAN": 4.64, "HSE06": 4.18, "DD-PBE0": 3.8, "HISS": 4.27, "HSE06, relaxed": 4.14}, "of_which_the_images'_correction_in_r²SCAN_eV": 0.1, "to_add_for_a_free_energy_eV": {"for its O, against 0.2 bar of O₂": {"100 °C": -0.4}, "for its H, against 0.05 bar of H₂": {"100 °C": 0.31}, "note": "Those two gases can't be in equilibrium together. In H₂, water sets a far lower potential for O, which wasn't calculated."}}], "level_(+1/−1)_from_the_conduction_edge_eV": {"r²SCAN": 0.5, "HSE06": 0.22, "DD-PBE0": -0.23, "HISS": -0.07, "HSE06, relaxed": 0.19}, "that_level_with_the_lower_forms_one_hop_away_eV": {"r²SCAN": 0.57, "HSE06": 0.33, "DD-PBE0": -0.14, "HISS": -0.01, "HSE06, relaxed": 0.31}, "stable_charge_at_the_conduction_edge,_before_any_hop": {"r²SCAN": "+1", "HSE06": "+1", "DD-PBE0": "−1", "HISS": "−1", "HSE06, relaxed": "+1"}, "those_methods_agree_on_it": false, "formation_energy_of_this_site's_vacancy_with_no_H,_before_any_settling_elsewhere,_by_charge_eV": {"+2": {"r²SCAN": 3.43, "HSE06": 3.67, "DD-PBE0": 4.68, "HISS": 4.65, "HSE06, relaxed": 3.71}, "0": {"r²SCAN": 3.68, "HSE06": 3.46, "DD-PBE0": 3.56, "HISS": 3.92, "HSE06, relaxed": 3.46}}, "energy_of_filling_it_from_H₂,_for_each_H,_with_electrons_at_the_conduction_edge_eV": {"from charge 0 to +1": {"r²SCAN": -0.03, "HSE06": 0.28, "DD-PBE0": 0.7, "HISS": 0.48, "HSE06, relaxed": 0.29}, "from charge +2 to +1": {"r²SCAN": 0.22, "HSE06": 0.06, "DD-PBE0": -0.42, "HISS": -0.25, "HSE06, relaxed": 0.04}}, "notes": ["At charge 0, in r²SCAN, the highest filled level lies over the conduction edge or within 0.6 eV of it, so in a larger cell the band may take its electrons.", "At charge 0, the form given is a separate and much higher structure, and not the lowest charge's form with one electron fewer, so no level is taken from it.", "At charge −1, in r²SCAN, the highest filled level lies over the conduction edge or within 0.3 eV of it, so in a larger cell the band may take its electrons."], "note_on_the_runs": "A run of rough relaxations has up to four, with the time of all and the steps of the longest.", "run_times": ["rough r²SCAN relaxations of a search, in our DFT code, 17 runs (168 atoms): 61 to 489 s each on 8 vCPUs (AMD EPYC, Intel Xeon).", "relaxations with a learned potential, and not DFT (168 atoms): 4 s on one shared H100.", "rough r²SCAN relaxations of a search, in our DFT code, 21 runs (168 atoms): 183 to 1,808 s each on 4 vCPUs (AMD EPYC, Intel Xeon).", "r²SCAN relaxation and single point, in our DFT code, 3 runs (168 atoms): 229 to 625 s each on 8 vCPUs (AMD EPYC, Intel Xeon).", "single points in HSE06, DD-PBE0, HISS, with the search for lower states, in our DFT code, 3 runs (168 atoms): 40 to 49 s each on one H200.", "HSE06 relaxation and single point, in our DFT code, 3 runs (168 atoms): 21 to 29 s each on one H200.", "r²SCAN force constants by finite differences, in our DFT code, 3 runs (168 atoms): 217 to 256 s each on 8 vCPUs (AMD EPYC).", "single points in HSE06, DD-PBE0, HISS, with the search for lower states, in our DFT code (168 atoms): 149 s on one H100.", "HSE06 relaxation and single point, in our DFT code (168 atoms): 61 s on one H100.", "the molecule O₂ in each method, in our DFT code (2 atoms): 68 s on one H200.", "the molecule H₂ in each method, in our DFT code (2 atoms): 68 s on one H200.", "rough r²SCAN relaxations of a search, in our DFT code (168 atoms): 7 s on one H200.", "r²SCAN relaxation and single point, in our DFT code (168 atoms): 17 s on one H200.", "single points in r²SCAN, HSE06, DD-PBE0, HISS, with the search for lower states, in our DFT code (168 atoms): 129 s on one H200.", "single points in HSE06, with the search for lower states, in our DFT code (168 atoms): 38 s on one H200."]}